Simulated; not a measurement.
{"film": "hydrogenated amorphous carbon (a-C:H) with 36% H", "gas": "HCl", "bond": "C=C", "reaction": "C=C + HCl → C(Cl)–CH, an addition that leaves a single bond", "method": "Plane-wave PAW DFT in VASP 6.6.1, at Γ, in fixed periodic cells with one molecule and no spin. The learned potential PET-MAD, with D3(BJ), proposed paths from each bond's roomiest sides, chose the bonds that DFT repeats, and chose the optimiser's steps. r²SCAN+rVV10 converged every minimum and saddle on its own forces at 400 eV, and relaxed down both sides of each saddle. Vibrations, and the energies that an outcome or a doubt quotes, are also at those settings. The other energies are single points at those structures, at 600 eV and with harder PAW datasets for most non-metals, in r²SCAN+rVV10, r²SCAN, rev-vdW-DF2 and PBE0-D3(BJ), of which the last three may prefer other structures. The top and the products were also tried as a triplet and with opposed spins, in r²SCAN+rVV10.", "cells": "The film is modelled by 5 periodic cells, with no surface, which were chosen from 12 for a low energy and a wide gap. Each was built from chosen groups, with no dangling bond, by Wooten, Winer and Weaire's bond switching on our own rough springs, at a chosen 1.75 g/cm³, so its chemistry is assumed, and a deposited film has more defects. The learned potential PET-MAD-S 1.6 then relaxed each, with or without a brief anneal, and kept whichever of 20 or more local disturbances lowered it, and r²SCAN+rVV10 relaxed it to zero stress. This record uses 3 of them, with their atoms relaxed again in VASP.", "atoms_in_a_cell": {"C": 96, "H": 54}, "check_against_measurements": "These reactions missed our check against the literature, which is thin, and covers only H₂O and H₂ at Si–O, Ge–O, Si–Si and Si–N. With zero-point energies, r²SCAN+rVV10's lowest energies of reaction were 0.5 to 1.6 eV under four measured enthalpies, in silica, a sodium silicate and amorphous silicon, with one sign right. That mean error of 1.1 eV, or 530% of their size, misses both our first mark of 35% and the looser 0.3 eV that replaced it. Looking afterwards, we found each measured value between our lowest and typical ones, so these quickly made cells' most strained bonds are probably weaker than those that such measurements see. Only two of three measured orders were right, as H₂ came out harder to free from silicon than from its nitride. Two barriers met their mark of 25% on average, which says little: H₂'s release from silicon was 36% too high, and SiO₂'s typical barrier for H₂O matched a value that a model only extrapolates from the growth of cracks.", "known_errors": "In 14 such reactions of small molecules, all four functionals put the top too low against CCSD(T), by 0.16 to 0.23 eV on average (12 to 18%). So their agreement doesn't bound the error, and a rate may be 10³ to 10⁴ times too high at 25 °C, though tunnelling would raise the true one. Their energies of reaction were 0.03 to 0.05 eV off (4 to 8%). At 26 bonds in films, none of them a sulphide or selenide, our second DFT code agreed in r²SCAN+rVV10 to about 0.01 eV (1 to 2%). So did a 2×2×2 mesh, but for In₂O₃ and silicon's Si–Si, where it was 0.05 to 0.08 eV higher (3 to 13%). The search can miss the molecule's lowest pose near a bond, which leaves a barrier too low. The rest is by the learned potential. In a cell twice as wide, tops moved by 0.05 eV on average (3%) and products by 0.08 eV (13%), mostly down. The choice of random bonds leaves a typical value unsure by about 0.2 eV (11% of a top, and 27% of an energy of reaction), and a lowest value depends on these cells' few most strained bonds. In eight cases of silicon's compounds with no metal, a search with twice the effort moved no lowest or median top or energy of reaction by over 0.07 eV (7% of their mean size).", "definitions": "The molecule H–Y splits across one of the film's bonds M–X, to give M–Y and X–H. Here M is C, X is C, and Y is the molecule's Cl. Energies over the free gas include the strain of making room in a cell of fixed volume, which a surface would spare, and which can outweigh the bonds' own energies in a dense film or for a large molecule. The molecule reacts alone, inside the film. A second molecule, a surface, a charge or a radical can lower the barrier greatly. Other reactions, as where H goes to an atom that isn't bonded to M, weren't searched, and may be easier or end lower. These products too may lie lower once they have moved further apart. The top is the path's highest saddle, and the barrier counts from the lowest minimum found before it, which is usually the intact molecule near the bond or bound to M. Its way through the film to that minimum isn't included, and may be the slower step. The potential also proposed other forms of the molecule and of the products near the path's two ends, and the ways between those and the path weren't followed. The energy of reaction is that of the products' lowest form found. Where the film relaxed lower once the gas was taken away, energies count from that. Rates are for one bond, by harmonic transition-state theory, with no tunnelling or back reaction. Only the molecule, M, X and X's own H vibrate, none more softly than 60 cm⁻¹. A prefactor goes with the barrier as given, and so holds the zero-point term. The rate at 1 bar is the rate once there times the chance that a molecule is there, in equilibrium with an ideal gas, and free energies have each gas at 1 bar. The film needn't last at these temperatures.", "search": "The cells have 116 such bonds, counting each from both ends. The potential searched 24 at random, and 24 more whose tops or products were their cell's lowest in a quicker look at the rest. At the random ones it found a saddle at 15, products that didn't last at 4, no path at 3, other bonds reacting too or instead at 1 and the molecule falling apart once it was put there at 1. Those counts aren't DFT's.", "summary_eV": {"the lowest top over the free gas": {"r²SCAN+rVV10": 0.25, "r²SCAN": 0.58, "rev-vdW-DF2": 0.33, "PBE0-D3(BJ)": 0.48, "note": "Of the 6 bonds studied, the molecule gives its H to M first at 1. M and X stay bonded."}, "the barrier at the bond with the lowest top": {"r²SCAN+rVV10": 0.58, "r²SCAN": 0.59, "rev-vdW-DF2": 0.57, "PBE0-D3(BJ)": 0.77, "note": "Of the 6 bonds studied, the molecule gives its H to M first at 1. M and X stay bonded."}, "the lowest energy of reaction": {"r²SCAN+rVV10": -1.66, "r²SCAN": -1.34, "rev-vdW-DF2": -1.54, "PBE0-D3(BJ)": -1.7, "note": "M and X stay bonded."}, "a typical top over the free gas": {"r²SCAN+rVV10": 2.04, "r²SCAN": 2.38, "rev-vdW-DF2": 2.0, "PBE0-D3(BJ)": 2.14, "note": "It's over 3 bonds. M and X stay bonded at 3 of them. A doubt at one of them: The path's stretches weren't all joined by saddles' own descents, so it may have a further hump."}, "a typical barrier": {"r²SCAN+rVV10": 1.55, "r²SCAN": 1.55, "rev-vdW-DF2": 1.48, "PBE0-D3(BJ)": 1.59, "note": "It's over 3 bonds. At 1 of them it counts from a minimum at which the reaction has already begun. M and X stay bonded at 3 of them. A doubt at one of them: The path's stretches weren't all joined by saddles' own descents, so it may have a further hump."}, "a typical energy of reaction": {"r²SCAN+rVV10": 1.14, "r²SCAN": 1.46, "rev-vdW-DF2": 1.15, "PBE0-D3(BJ)": 1.03, "note": "It's over 3 bonds. M and X stay bonded at 3 of them."}}, "methods_agree_on": {"the sign of the lowest energy of reaction": true, "the sign of a typical energy of reaction": true, "the order of the bonds' tops": true, "the order of their energies of reaction": true}, "bonds": [{"cell": 1, "atoms_M_and_X": [20, 33], "chosen_for": "a low top", "outcome": "The path has one saddle. M and X stay bonded in the products.", "over_the_free_gas_and_the_bare_film_eV": {"before the top": {"r²SCAN+rVV10": -0.33, "r²SCAN": 0.0, "rev-vdW-DF2": -0.24, "PBE0-D3(BJ)": -0.29}, "top": {"r²SCAN+rVV10": 0.25, "r²SCAN": 0.58, "rev-vdW-DF2": 0.33, "PBE0-D3(BJ)": 0.48}, "products": {"r²SCAN+rVV10": -0.59, "r²SCAN": -0.26, "rev-vdW-DF2": -0.57, "PBE0-D3(BJ)": -0.53}}, "barrier_eV": {"r²SCAN+rVV10": 0.58, "r²SCAN": 0.59, "rev-vdW-DF2": 0.57, "PBE0-D3(BJ)": 0.77}, "r²SCAN+rVV10": {"zero-point_energies_to_add_eV": {"before the top": 0.05, "top": 0.03, "products": 0.17}, "top's_imaginary_wavenumber_with_the_rest_of_the_film_held_per_cm": 109, "bare_film": {"M's_neighbours_Å": "C 1.34, C 1.44, C 1.51", "X's_neighbours_Å": "H 1.09, C 1.34, C 1.52", "angles_at_X_from_M_degrees": [110, 126], "distances_Å": {"M–X": 1.34}, "Bader_charges": {"M": -0.16, "X": 0.08}, "gap_at_Γ_eV": {"r²SCAN+rVV10": 2.74, "PBE0-D3(BJ)": 4.3}}, "before the top": {"distances_Å": {"M–X": 1.35, "M–Y": 3.21, "Y–H": 1.32, "X–H": 2.07}, "Bader_charges": {"M": -0.17, "X": 0.01, "Y": -0.41, "H": 0.34}, "Y's_neighbours_Å": "H 1.32", "gap_at_Γ_eV": {"r²SCAN+rVV10": 2.7, "PBE0-D3(BJ)": 4.3}}, "top": {"distances_Å": {"M–X": 1.42, "M–Y": 3.14, "Y–H": 1.96, "X–H": 1.19}, "Bader_charges": {"M": -0.08, "X": -0.08, "Y": -0.71, "H": 0.26}, "gap_at_Γ_eV": {"r²SCAN+rVV10": 1.02, "PBE0-D3(BJ)": 2.46}}, "products": {"distances_Å": {"M–X": 1.55, "M–Y": 1.86, "Y–H": 2.55, "X–H": 1.09}, "Bader_charges": {"M": 0.12, "X": 0.01, "Y": -0.32, "H": 0.04}, "Y's_neighbours_Å": "C 1.86", "gap_at_Γ_eV": {"r²SCAN+rVV10": 2.73, "PBE0-D3(BJ)": 4.29}}, "atoms_about_M_at_the_top_Å": "C(M) 0.00 0.00 0.00; C 1.32 -0.41 -0.20; C(X) -0.70 1.16 -0.42; C -0.80 -0.78 0.96; H(H) -1.01 0.68 -1.46; H -0.15 -1.33 1.64; H -0.11 2.00 -0.78; C -1.47 0.35 1.71; C -1.80 1.43 0.64; H -1.32 -1.85 -0.83; C 2.28 0.14 0.93; C -1.70 -1.79 0.20; C 1.93 -1.20 -1.08; H 0.11 1.78 1.97; H 0.57 -2.68 0.69; C -0.34 1.04 2.64; H 1.41 -1.56 -1.96; H 1.81 2.32 0.52; H -1.62 2.42 1.07; Cl(Y) -0.42 -0.22 -3.10; H 1.60 2.06 -1.93; C -3.26 1.42 0.10; C -3.31 0.76 -1.25; C -3.52 -0.55 -1.23; H -0.66 -2.89 -2.44; H -2.33 1.99 -2.58; C -3.39 1.78 -2.35; H -2.10 1.01 -4.48; H -2.56 -1.53 -4.48; H 1.51 0.06 -5.26; H 0.00 -0.68 -5.58; H -0.62 1.06 -5.73", "rates": {"25 °C": {"log10_prefactor_per_s": 12.7, "log10_rate_once_there_per_s": 2.9, "log10_rate_at_1_bar_per_s": 0.7, "its_range_over_the_methods": [-5.0, 0.7], "free_energy_of_reaction_eV": 0.04}, "400 °C": {"log10_prefactor_per_s": 12.6, "log10_rate_once_there_per_s": 8.2, "log10_rate_at_1_bar_per_s": 3.3, "its_range_over_the_methods": [0.8, 3.3], "free_energy_of_reaction_eV": 0.67}, "900 °C": {"log10_prefactor_per_s": 12.5, "log10_rate_once_there_per_s": 10.0, "log10_rate_at_1_bar_per_s": 4.3, "its_range_over_the_methods": [2.9, 4.3], "free_energy_of_reaction_eV": 1.49}}}}, {"cell": 1, "atoms_M_and_X": [23, 32], "chosen_for": "a low top", "outcome": "The path has one saddle. M and X stay bonded in the products.", "over_the_free_gas_and_the_bare_film_eV": {"before the top": {"r²SCAN+rVV10": -0.25, "r²SCAN": 0.06, "rev-vdW-DF2": -0.14, "PBE0-D3(BJ)": -0.21}, "top": {"r²SCAN+rVV10": 0.51, "r²SCAN": 0.83, "rev-vdW-DF2": 0.56, "PBE0-D3(BJ)": 0.76}, "products": {"r²SCAN+rVV10": -0.57, "r²SCAN": -0.26, "rev-vdW-DF2": -0.51, "PBE0-D3(BJ)": -0.51}}, "barrier_eV": {"r²SCAN+rVV10": 0.77, "r²SCAN": 0.77, "rev-vdW-DF2": 0.71, "PBE0-D3(BJ)": 0.97}, "r²SCAN+rVV10": {"zero-point_energies_to_add_eV": {"before the top": 0.05, "top": 0.08, "products": 0.17}, "top's_imaginary_wavenumber_with_the_rest_of_the_film_held_per_cm": 388, "bare_film": {"M's_neighbours_Å": "C 1.34, C 1.51, C 1.52", "X's_neighbours_Å": "H 1.09, C 1.34, C 1.50", "angles_at_X_from_M_degrees": [119, 126], "distances_Å": {"M–X": 1.34}, "Bader_charges": {"M": 0.14, "X": -0.26}, "gap_at_Γ_eV": {"r²SCAN+rVV10": 2.74, "PBE0-D3(BJ)": 4.3}}, "before the top": {"distances_Å": {"M–X": 1.35, "M–Y": 3.22, "Y–H": 1.33, "X–H": 1.85}, "Bader_charges": {"M": -0.16, "X": -0.01, "Y": -0.43, "H": 0.34}, "Y's_neighbours_Å": "H 1.33", "gap_at_Γ_eV": {"r²SCAN+rVV10": 2.64, "PBE0-D3(BJ)": 4.22}}, "top": {"distances_Å": {"M–X": 1.45, "M–Y": 2.9, "Y–H": 2.1, "X–H": 1.13}, "Bader_charges": {"M": 0.0, "X": -0.09, "Y": -0.69, "H": 0.2}, "gap_at_Γ_eV": {"r²SCAN+rVV10": 0.69, "PBE0-D3(BJ)": 2.03}}, "products": {"distances_Å": {"M–X": 1.52, "M–Y": 1.87, "Y–H": 2.76, "X–H": 1.1}, "Bader_charges": {"M": 0.12, "X": 0.03, "Y": -0.33, "H": 0.0}, "Y's_neighbours_Å": "C 1.87", "gap_at_Γ_eV": {"r²SCAN+rVV10": 2.77, "PBE0-D3(BJ)": 4.32}}, "atoms_about_M_at_the_top_Å": "C(M) 0.00 0.00 0.00; C(X) -0.92 0.79 0.80; C 0.67 0.60 -1.16; C 0.40 -1.34 0.52; H(H) -1.86 0.22 0.57; H 1.56 0.02 -1.37; H -0.77 0.57 1.87; H -0.45 -1.78 1.04; H 0.68 -1.99 -0.31; C 1.04 2.05 -0.83; C 1.62 -1.20 1.53; H 1.31 -0.36 2.15; H -1.04 0.09 -2.37; C -1.13 2.29 0.53; C -0.13 0.67 -2.53; H 1.65 2.07 0.08; H 2.69 0.39 0.62; H 2.65 -1.05 -0.36; Cl(Y) -2.51 -1.14 -0.89; C 2.81 -0.71 0.67; C -0.25 2.91 -0.58; H -0.82 2.78 1.46; H -2.45 -1.97 1.82; C -2.65 2.62 0.41; H -3.20 1.96 1.09; H -1.92 2.35 3.04; H -2.30 -1.40 -3.72; H -4.38 -1.97 0.34; H -2.68 -2.85 -2.85; H -4.13 -2.99 -1.54", "rates": {"25 °C": {"log10_prefactor_per_s": 12.4, "log10_rate_once_there_per_s": -0.6, "log10_rate_at_1_bar_per_s": -4.3, "its_range_over_the_methods": [-9.8, -4.3], "free_energy_of_reaction_eV": 0.05}, "400 °C": {"log10_prefactor_per_s": 12.7, "log10_rate_once_there_per_s": 7.0, "log10_rate_at_1_bar_per_s": 1.2, "its_range_over_the_methods": [-1.2, 1.2], "free_energy_of_reaction_eV": 0.67}, "900 °C": {"log10_prefactor_per_s": 12.8, "log10_rate_once_there_per_s": 9.5, "log10_rate_at_1_bar_per_s": 3.2, "its_range_over_the_methods": [1.8, 3.2], "free_energy_of_reaction_eV": 1.48}}}}, {"cell": 2, "atoms_M_and_X": [4, 21], "chosen_for": "being typical", "outcome": "The path has one saddle. The lowest minimum before its top is no longer the intact molecule. M and X stay bonded in the products.", "over_the_free_gas_and_the_bare_film_eV": {"before the top": {"r²SCAN+rVV10": 0.88, "r²SCAN": 1.26, "rev-vdW-DF2": 0.84, "PBE0-D3(BJ)": 1.08}, "top": {"r²SCAN+rVV10": 2.4, "r²SCAN": 2.75, "rev-vdW-DF2": 2.29, "PBE0-D3(BJ)": 2.59}, "products": {"r²SCAN+rVV10": 1.25, "r²SCAN": 1.59, "rev-vdW-DF2": 1.21, "PBE0-D3(BJ)": 1.16}}, "barrier_eV": {"r²SCAN+rVV10": 1.52, "r²SCAN": 1.49, "rev-vdW-DF2": 1.45, "PBE0-D3(BJ)": 1.51}, "r²SCAN+rVV10": {"zero-point_energies_to_add_eV": {"before the top": 0.1, "top": 0.15, "products": 0.2}, "top's_imaginary_wavenumber_with_the_rest_of_the_film_held_per_cm": 141, "bare_film": {"M's_neighbours_Å": "C 1.36, C 1.48, C 1.51", "X's_neighbours_Å": "C 1.36, C 1.52, C 1.53", "angles_at_X_from_M_degrees": [117, 117], "distances_Å": {"M–X": 1.36}, "Bader_charges": {"M": -0.13, "X": 0.08}, "gap_at_Γ_eV": {"r²SCAN+rVV10": 2.04, "PBE0-D3(BJ)": 3.52}}, "before the top": {"distances_Å": {"M–X": 1.44, "M–Y": 3.85, "Y–H": 1.81, "X–H": 1.18}, "Bader_charges": {"M": -0.04, "X": -0.06, "Y": -0.58, "H": 0.23}, "gap_at_Γ_eV": {"r²SCAN+rVV10": 0.96, "PBE0-D3(BJ)": 2.29}}, "top": {"distances_Å": {"M–X": 1.5, "M–Y": 2.62, "Y–H": 1.96, "X–H": 1.09}, "Bader_charges": {"M": 0.01, "X": -0.02, "Y": -0.56, "H": 0.15}, "gap_at_Γ_eV": {"r²SCAN+rVV10": 0.69, "PBE0-D3(BJ)": 2.02}}, "products": {"distances_Å": {"M–X": 1.56, "M–Y": 1.81, "Y–H": 2.29, "X–H": 1.09}, "Bader_charges": {"M": 0.12, "X": 0.04, "Y": -0.27, "H": 0.02}, "Y's_neighbours_Å": "C 1.81", "gap_at_Γ_eV": {"r²SCAN+rVV10": 2.08, "PBE0-D3(BJ)": 3.59}}, "atoms_about_M_at_the_top_Å": "C(M) 0.00 0.00 0.00; C 0.91 -1.06 -0.38; C(X) 0.21 0.75 1.28; C -1.04 0.48 -0.96; H(H) -0.15 0.04 2.02; C -0.16 1.53 -1.67; C 1.61 -1.62 0.80; C -1.57 -0.68 -1.80; C -0.82 1.91 1.37; C 1.21 -1.51 -1.65; C -2.32 1.00 -0.35; C 1.68 0.78 1.77; H -1.66 -1.57 -1.18; Cl(Y) -1.78 -0.99 1.65; C 2.06 -0.71 1.68; C 0.26 2.61 -0.97; C -2.21 1.49 0.88; H 2.35 1.45 1.21; C -0.40 2.97 0.31; H -0.77 1.30 3.38; H -3.07 1.62 1.54; C -0.85 2.29 2.93; H 1.02 3.02 2.21; C 1.80 1.03 3.31; C -0.78 -3.64 1.59; H -3.45 -1.90 1.10; H -1.74 -2.17 3.25; C 0.47 3.06 3.15; C -3.80 -2.88 0.86; H -3.85 -1.24 3.06; C -1.97 -3.16 3.63", "rates": {"25 °C": {"log10_prefactor_per_s": 11.7, "log10_rate_once_there_per_s": -14.0, "log10_rate_at_1_bar_per_s": -38.2, "its_range_over_the_methods": [-44.1, -36.3], "free_energy_of_reaction_eV": 1.91}, "400 °C": {"log10_prefactor_per_s": 12.3, "log10_rate_once_there_per_s": 0.9, "log10_rate_at_1_bar_per_s": -14.4, "its_range_over_the_methods": [-17.1, -13.6], "free_energy_of_reaction_eV": 2.57}, "900 °C": {"log10_prefactor_per_s": 12.4, "log10_rate_once_there_per_s": 5.9, "log10_rate_at_1_bar_per_s": -6.3, "its_range_over_the_methods": [-7.8, -5.8], "free_energy_of_reaction_eV": 3.43}}}, "doubts": ["Some of these results are doubtful; see the notes after them."], "notes_on_the_results": {"doubts": ["The path's stretches weren't all joined by saddles' own descents, so it may have a further hump."]}}, {"cell": 2, "atoms_M_and_X": [20, 10], "chosen_for": "being typical", "outcome": "The path has one saddle. The barrier counts from another minimum of the molecule's, which lies 0.07 eV under the path's start. M and X stay bonded in the products.", "over_the_free_gas_and_the_bare_film_eV": {"before the top": {"r²SCAN+rVV10": -0.47, "r²SCAN": -0.16, "rev-vdW-DF2": -0.41, "PBE0-D3(BJ)": -0.43}, "top": {"r²SCAN+rVV10": 1.82, "r²SCAN": 2.14, "rev-vdW-DF2": 1.74, "PBE0-D3(BJ)": 1.92}, "products": {"r²SCAN+rVV10": 1.62, "r²SCAN": 1.93, "rev-vdW-DF2": 1.61, "PBE0-D3(BJ)": 1.54}}, "barrier_eV": {"r²SCAN+rVV10": 2.3, "r²SCAN": 2.3, "rev-vdW-DF2": 2.15, "PBE0-D3(BJ)": 2.35}, "r²SCAN+rVV10": {"zero-point_energies_to_add_eV": {"before the top": 0.04, "top": 0.15, "products": 0.18}, "top's_imaginary_wavenumber_with_the_rest_of_the_film_held_per_cm": 101, "bare_film": {"M's_neighbours_Å": "C 1.32, C 1.51, C 1.55", "X's_neighbours_Å": "C 1.32, C 1.49, C 1.49", "angles_at_X_from_M_degrees": [116, 126], "distances_Å": {"M–X": 1.32}, "Bader_charges": {"M": 0.12, "X": -0.22}, "gap_at_Γ_eV": {"r²SCAN+rVV10": 2.04, "PBE0-D3(BJ)": 3.52}}, "before the top": {"distances_Å": {"M–X": 1.32, "M–Y": 3.98, "Y–H": 1.31, "X–H": 2.83}, "Bader_charges": {"M": 0.02, "X": -0.13, "Y": -0.4, "H": 0.34}, "Y's_neighbours_Å": "H 1.31", "gap_at_Γ_eV": {"r²SCAN+rVV10": 1.95, "PBE0-D3(BJ)": 3.42}}, "top": {"distances_Å": {"M–X": 1.49, "M–Y": 2.26, "Y–H": 2.09, "X–H": 1.08}, "Bader_charges": {"M": 0.06, "X": -0.01, "Y": -0.43, "H": 0.12}, "gap_at_Γ_eV": {"r²SCAN+rVV10": 1.2, "PBE0-D3(BJ)": 2.73}}, "products": {"distances_Å": {"M–X": 1.53, "M–Y": 1.91, "Y–H": 2.18, "X–H": 1.08}, "Bader_charges": {"M": 0.08, "X": 0.0, "Y": -0.29, "H": 0.06}, "Y's_neighbours_Å": "C 1.91", "gap_at_Γ_eV": {"r²SCAN+rVV10": 1.93, "PBE0-D3(BJ)": 3.4}}, "atoms_about_M_at_the_top_Å": "C(M) 0.00 0.00 0.00; C(X) -1.03 -0.27 1.05; C 0.53 -1.14 -0.91; C -0.34 1.43 -0.63; H(H) -0.57 -0.09 2.00; H 0.52 2.09 -0.42; Cl(Y) 1.47 0.26 1.70; C -2.15 0.75 0.97; C 0.29 -0.83 -2.33; C 2.06 -1.26 -0.71; C -1.58 1.95 0.17; C -1.64 -1.67 1.14; C -0.60 1.46 -2.18; C -0.06 -2.63 -0.66; H 2.68 0.74 0.09; H 2.17 -1.73 0.28; C -1.40 -2.55 -0.07; C 2.82 0.04 -0.72; C -0.29 0.35 -2.90; H -3.06 -0.12 -0.79; C -3.26 -0.04 0.29; C -1.21 -2.22 2.49; C -3.13 -1.42 0.98; C -2.58 1.01 2.38; H -0.47 -3.01 2.43; C -2.10 2.04 3.10; H 0.45 2.01 3.75; C -1.47 -1.73 3.74; C -2.36 -0.61 4.12; H 4.24 1.16 2.27", "rates": {"25 °C": {"log10_prefactor_per_s": 10.1, "log10_rate_once_there_per_s": -28.7, "log10_rate_at_1_bar_per_s": -28.9, "its_range_over_the_methods": [-33.7, -27.0], "free_energy_of_reaction_eV": 2.26}, "400 °C": {"log10_prefactor_per_s": 10.9, "log10_rate_once_there_per_s": -6.3, "log10_rate_at_1_bar_per_s": -10.0, "its_range_over_the_methods": [-12.4, -9.4], "free_energy_of_reaction_eV": 2.9}, "900 °C": {"log10_prefactor_per_s": 11.1, "log10_rate_once_there_per_s": 1.2, "log10_rate_at_1_bar_per_s": -3.7, "its_range_over_the_methods": [-5.1, -3.3], "free_energy_of_reaction_eV": 3.73}}}}, {"cell": 3, "atoms_M_and_X": [19, 30], "chosen_for": "being typical", "outcome": "The path has one saddle. The barrier counts from another minimum of the molecule's, which lies 0.04 eV under the path's start. M and X stay bonded in the products.", "over_the_free_gas_and_the_bare_film_eV": {"before the top": {"r²SCAN+rVV10": 1.03, "r²SCAN": 1.37, "rev-vdW-DF2": 1.12, "PBE0-D3(BJ)": 0.98}, "top": {"r²SCAN+rVV10": 1.88, "r²SCAN": 2.23, "rev-vdW-DF2": 1.96, "PBE0-D3(BJ)": 1.91}, "products": {"r²SCAN+rVV10": 0.54, "r²SCAN": 0.87, "rev-vdW-DF2": 0.64, "PBE0-D3(BJ)": 0.4}}, "barrier_eV": {"r²SCAN+rVV10": 0.85, "r²SCAN": 0.86, "rev-vdW-DF2": 0.84, "PBE0-D3(BJ)": 0.93}, "r²SCAN+rVV10": {"zero-point_energies_to_add_eV": {"before the top": 0.07, "top": 0.02, "products": 0.2}, "top's_imaginary_wavenumber_with_the_rest_of_the_film_held_per_cm": 781, "bare_film": {"M's_neighbours_Å": "C 1.32, C 1.49, C 1.53", "X's_neighbours_Å": "H 1.08, C 1.32, C 1.48", "angles_at_X_from_M_degrees": [117, 122], "distances_Å": {"M–X": 1.32}, "Bader_charges": {"M": -0.22, "X": 0.14}, "gap_at_Γ_eV": {"r²SCAN+rVV10": 2.22, "PBE0-D3(BJ)": 3.67}}, "before the top": {"distances_Å": {"M–X": 1.32, "M–Y": 2.93, "Y–H": 1.31, "X–H": 4.91}, "Bader_charges": {"M": 0.07, "X": -0.14, "Y": -0.35, "H": 0.32}, "Y's_neighbours_Å": "H 1.31", "gap_at_Γ_eV": {"r²SCAN+rVV10": 2.39, "PBE0-D3(BJ)": 3.87}}, "top": {"distances_Å": {"M–X": 1.37, "M–Y": 2.76, "Y–H": 2.25, "X–H": 1.35}, "Bader_charges": {"M": 0.07, "X": -0.12, "Y": -0.69, "H": 0.2}, "gap_at_Γ_eV": {"r²SCAN+rVV10": 2.09, "PBE0-D3(BJ)": 3.63}}, "products": {"distances_Å": {"M–X": 1.5, "M–Y": 1.86, "Y–H": 2.45, "X–H": 1.07}, "Bader_charges": {"M": 0.12, "X": 0.03, "Y": -0.33, "H": 0.05}, "Y's_neighbours_Å": "C 1.86", "gap_at_Γ_eV": {"r²SCAN+rVV10": 2.28, "PBE0-D3(BJ)": 3.74}}, "atoms_about_M_at_the_top_Å": "C(M) 0.00 0.00 0.00; C(X) 0.50 -1.18 -0.49; H(H) -0.58 -0.63 -1.08; C 0.71 1.26 -0.41; C -0.98 0.17 1.16; H 1.36 -1.07 -1.14; H -1.93 0.46 0.72; H 0.09 1.84 -1.09; H 1.66 1.03 -0.90; C -0.30 1.42 1.78; C 0.87 1.96 0.93; C 0.32 -2.45 0.24; C -1.19 -1.01 2.19; Cl(Y) -2.06 1.00 -1.53; C 1.09 -2.10 1.54; H 1.83 1.70 1.36; C 2.25 -1.15 1.55; C -1.20 -2.83 0.46; H 0.37 -1.86 -2.49; C -1.87 -2.65 -0.92; H -1.25 -0.01 -3.27; H 1.00 -0.42 -3.42; H -1.33 3.04 -1.50; H 2.24 -1.44 -2.58; C -3.08 -2.05 -1.02; C 0.89 -3.75 -0.40; C 0.18 -2.89 -2.75; C -1.35 -3.14 -2.34; H -4.14 0.51 -1.76; H -3.75 -1.07 -2.71; H -3.51 0.70 -3.42; C -4.95 0.47 -1.05", "rates": {"25 °C": {"log10_prefactor_per_s": 13.4, "log10_rate_once_there_per_s": -0.9, "log10_rate_at_1_bar_per_s": -26.8, "its_range_over_the_methods": [-32.8, -26.8], "free_energy_of_reaction_eV": 1.2}, "400 °C": {"log10_prefactor_per_s": 13.1, "log10_rate_once_there_per_s": 6.8, "log10_rate_at_1_bar_per_s": -9.0, "its_range_over_the_methods": [-11.6, -9.0], "free_energy_of_reaction_eV": 1.84}, "900 °C": {"log10_prefactor_per_s": 13.0, "log10_rate_once_there_per_s": 9.4, "log10_rate_at_1_bar_per_s": -2.8, "its_range_over_the_methods": [-4.3, -2.8], "free_energy_of_reaction_eV": 2.67}}}}, {"cell": 3, "atoms_M_and_X": [31, 29], "chosen_for": "a low top", "no_result": "r²SCAN+rVV10 gave no result here. The search hadn't ended after 240 DFT calculations."}, {"cell": 3, "atoms_M_and_X": [33, 13], "chosen_for": "low products", "outcome": "By DFT, the molecule gives its H to M first, so only these products are given, as DFT relaxed them from the potential's. M and X stay bonded in the products.", "over_the_free_gas_and_the_bare_film_eV": {"products": {"r²SCAN+rVV10": -1.66, "r²SCAN": -1.34, "rev-vdW-DF2": -1.54, "PBE0-D3(BJ)": -1.7}}, "r²SCAN+rVV10": {"zero-point_energies_to_add_eV": {"products": 0.2}, "bare_film": {"M's_neighbours_Å": "H 1.09, C 1.37, C 1.58", "X's_neighbours_Å": "C 1.37, C 1.52, C 1.53", "angles_at_X_from_M_degrees": [108, 127], "distances_Å": {"M–X": 1.37}, "Bader_charges": {"M": -0.1, "X": 0.04}, "gap_at_Γ_eV": {"r²SCAN+rVV10": 2.22, "PBE0-D3(BJ)": 3.67}}, "products": {"distances_Å": {"M–X": 1.62, "M–Y": 1.82, "Y–H": 3.46, "X–H": 1.06}, "Bader_charges": {"M": 0.09, "X": 0.0, "Y": -0.33, "H": 0.05}, "Y's_neighbours_Å": "C 1.82", "gap_at_Γ_eV": {"r²SCAN+rVV10": 2.16, "PBE0-D3(BJ)": 3.6}}, "atoms_about_M_in_the_products_Å": "C(M) 0.00 0.00 0.00; H -0.95 0.52 -0.07; C 0.51 0.03 1.50; C(X) 1.08 0.86 -0.86; Cl(Y) -0.49 -1.62 -0.69; H(H) 0.48 1.66 -1.22; H 1.79 -1.30 -0.35; C 1.99 0.26 1.14; C 1.99 1.44 0.23; C -0.31 1.23 2.26; C 1.81 0.26 -2.06; C 2.53 -1.03 0.40; H 1.44 2.25 0.72; H 1.52 -0.79 -2.20; C -1.52 1.83 1.58; C 0.57 -1.05 2.64; H 1.32 -2.57 1.13; C -1.77 2.92 -0.61; C -1.64 1.18 -2.83; C -0.67 2.16 -2.66; C -0.80 3.12 -1.60; C 1.47 0.99 -3.37; C 3.36 0.21 -1.80; C 3.47 1.90 0.11; C 0.56 2.03 -3.51; H 1.20 -3.96 -0.44; C 0.20 4.22 -1.47; H 1.16 3.94 -1.94", "rates": {"25 °C": {"free_energy_of_reaction_eV": -1.01}, "400 °C": {"free_energy_of_reaction_eV": -0.39}, "900 °C": {"free_energy_of_reaction_eV": 0.42}}}}], "run_times": ["r²SCAN+rVV10 relaxation of the film alone, in VASP, 3 runs (150 atoms): 166 to 222 s each on 16 vCPUs (AMD EPYC).", "a search for the reaction's paths with the learned potential PET-MAD and D3(BJ), 3 runs (152 atoms): 6,771 to 16,760 s each on 8 vCPUs (AMD EPYC, Intel Xeon).", "r²SCAN+rVV10 search for the saddle and its two sides, in VASP, with the learned potential PET-MAD choosing the steps, 7 runs (152 atoms): 1,374 to 12,598 s each on 16 vCPUs (AMD EPYC).", "r²SCAN+rVV10 relaxation of the products, in VASP, with the learned potential PET-MAD choosing the steps, 7 runs (152 atoms): 129 to 336 s each on 16 vCPUs (AMD EPYC, Intel Xeon).", "single points in r²SCAN+rVV10, then rev-vdW-DF2, then r²SCAN, then PBE0-D3(BJ), in VASP, 20 runs (2 to 152 atoms): 176 to 1,783 s each on 16 vCPUs (AMD EPYC, Intel Xeon).", "r²SCAN+rVV10 vibrations of the reacting atoms, by finite differences, in VASP, 22 runs (150 to 152 atoms): 502 to 2,570 s each on 16 vCPUs (AMD EPYC, Intel Xeon).", "r²SCAN+rVV10 single points with no spin, opposed spins and as a triplet, in VASP, 11 runs (152 atoms): 351 to 1,364 s each on 16 vCPUs (AMD EPYC, Intel Xeon).", "r²SCAN+rVV10 relaxation of the film once the gas is taken out, in VASP, with the learned potential PET-MAD choosing the steps, 6 runs (150 atoms): 131 to 284 s each on 16 vCPUs (AMD EPYC, Intel Xeon).", "r²SCAN+rVV10 single points with no spin, as a triplet and with opposed spins on the triplet's largest moments, in VASP (152 atoms): 584 s on 16 vCPUs (Intel Xeon).", "r²SCAN+rVV10 relaxation and vibrations of the free gas, in VASP (2 atoms): 303 s on 16 vCPUs (Intel Xeon)."]}